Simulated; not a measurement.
{"formula": "BaCuSi2P3", "space_group": "P2_1/m", "property": "point defect", "of": {"defect": "S on P's site", "site": ["P", "4f", 0.3785, 0.5539, 0.2467]}, "method": {"name": "r²SCAN supercell at one k-point, searched from several starting structures in PBEsol, corrected for its size, and set against HSE06's band edges", "program": "VASP 6.6.1, with our DFT code for the band edges and the permittivity, and pydefect 0.10.1 for the correction", "known_error": "Twenty donors' levels were 0.15 eV from measured ones on average, but the seven deeper than 0.1 eV were 0.4 off and the worst 1.4; formation energies were 0.5 eV off for Schottky and Frenkel pairs, nearly all in halides, and a like calculation of neutral oxygen vacancies was 0.8 eV off."}, "notes": ["Charges from +1 to −1 were calculated, in a supercell of 56 atoms whose images lie 9.5 Å apart. There, at one mean-value k-point, away from Γ, VASP relaxed twelve defect structures with PBEsol, and then, with r²SCAN, the best at each charge that the defect held. A relaxation stops, often at its first step in the second functional, once it is predicted to gain under 4 meV more in the first or 8 meV in the second, and that gain is counted. One that runs out of steps may have up to 50 meV left. The size correction (after Kumagai and Oba) uses a static permittivity of 13.0 to 17.2 by axis. Of two sites it is on the one that is lowest at a charge of +1, by 0.07 eV in PBEsol. Its other charges were started only there, and on another site its levels may differ.", "Only the nearest neighbours are listed, so longer bonds may be left out."], "caution": "Some of these results are doubtful; see the notes after them.", "values": {"host_band_gap_eV": 1.14, "stable_charges": [1, -1], "further_charges_may_be_stable": true, "transition_levels": [{"charges": "+1/-1", "above_valence_band_eV": 0.98, "below_conduction_band_eV": 0.15}], "formation_energy_with_fermi_level_at_valence_band_top_eV": {"+1": 0.92, "-1": 2.88}, "formation_energy_with_fermi_level_in_mid_gap_eV": 1.48, "growth_for_these_energies": {"favours_the_defect": "most", "chemical_potentials_from_elements_at_0_K_eV": {"S": -2.35, "P": -0.5}, "in_equilibrium_with": ["the phases into which the crystal would decompose, in its place", "solid Cu₄Si from our own calculations", "solid BaSiP₂ from Alexandria", "solid CuSi₂P₃ from Alexandria", "solid BaS from the Materials Project", "solid Ba₃Si₄P₆ from the Materials Project"]}}, "structure": {"cell": {"a": 4.56, "b": 10.198, "c": 6.97, "beta": 109.24}, "sites": [["Ba", "2e", 0.2207, 0.25, 0.0088], ["Cu", "2e", 0.4138, 0.25, 0.5973], ["Si", "4f", 0.231, 0.559, 0.5274], ["P", "2e", 0.9147, 0.25, 0.3685], ["P", "4f", 0.3785, 0.5539, 0.2467]], "relaxed_in": "r²SCAN", "starting_structure": "a calculated one from the Open Quantum Materials Database"}, "ground_state": {"method": "r²SCAN", "program": "our DFT code", "energy_above_hull_meV_per_atom": 8, "magnetic_order": "none"}, "notes_on_the_results": {"notes": ["Aligned by the mean electrostatic potential, HSE06's valence-band top lies 0.28 eV below r²SCAN's, and its conduction-band bottom 0.07 eV above r²SCAN's, whose gap is 0.78 eV with the supercell's settings. Unless it is said below, a deep level stays put while those edges move, so its depth changes by that edge's shift.", "The level (+1/−1) is where those two charges cross, but the charge 0 may be stable between them, since the search for a trapped electron found only one that has at most a quarter of its orbital on any one atom, and whose depth this method can't give. The charge of −1 may not be stable at all, since the state at a charge of 0 may lie lower.", "At a charge of +1, it has 2 Si at 2.24 to 2.27 Å and 1 Cu at 2.35 Å, where P had 2 Si at 2.27 Å and 1 Cu at 2.32 Å. At a charge of −1, it has 1 Si at 2.15 Å, where P had 2 Si at 2.27 Å and 1 Cu at 2.32 Å (of which 1 Cu is now 2.74 Å away and 1 Si is now 3.14 Å away), and lies 0.9 Å off the site.", "These energies put the crystal 9 meV per atom above its competing phases of other formulas, which is within the functional's error, so it is taken as level with them, which narrows the chemical potentials' range or fixes them.", "These further numbers aren't settled. A state at a charge of 0 isn't counted, since a carrier might trap itself more deeply. If it is counted, then by r²SCAN's own states, at +1, 0 and −1, the metastable (+1/0) lies 0.02 eV below the conduction-band bottom. At a charge of 0 the search for a trapped electron found one that is bound by 0.13 eV, but only 20% of it lies on its leading atom. The distortion that traps the electron costs 0.77 eV, so that its light would peak at 0.23 eV.", "The remaining notes are on the crystal's structure and ground state.", "At its size, the gap in r²SCAN is typically 20 to 40% too narrow, by our tests, and can be under half the real one."]}, "run_times": {"this_property": ["Our DFT code, r²SCAN single point (14 atoms, 40 k-points): 11 s on 4 vCPUs (AMD EPYC).", "Our DFT code, HSE06 single point with band energies (14 atoms, 48 k-points, bands at 2 k-points): 2.7 min on 16 vCPUs (AMD EPYC).", "Our DFT code, r²SCAN single point with band energies (14 atoms, 81 k-points, bands at 4 k-points): 10 s on 4 vCPUs (AMD EPYC).", "Our DFT code, r²SCAN DFPT Γ-point phonons, permittivity and Born charges with their ground state (14 atoms, 90 k-points, further k-points of its own for the field's response): 2.5 min on 16 vCPUs (AMD EPYC).", "pydefect, finite-size charge corrections, 14 runs: 2 to 3 s each on 4 vCPUs (AMD EPYC), summing to 32 s.", "Its runs, timed or not, include those on the perfect crystal, and any on an element, but not those behind its hull of competing phases."]}}